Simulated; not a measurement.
{"formula": "KErMo2O8", "space_group": "Pbcn", "property": "relaxed structure and formation energy", "method": {"name": "r²SCAN", "program": "our DFT code", "known_error": "On compounds of trivalent lanthanides with 4f in the core in our tests, it missed measured volumes by 1.5% and five formation enthalpies by 0.1 eV per atom on average. Its competing phases and elements may have used any of our builds. Put on one zero, their energies agreed within 0.13 meV per atom in nine of ten, but about one magnetic run in fifty ended in another state."}, "notes": ["A learned potential took the relaxation's first steps, and DFT finished it. No distortion of lower symmetry was looked for, except any that an order of spins or orbitals brings, so the crystal may be unstable against one.", "The hull is built from a list of measured and predicted phases of these elements, in the same method. Most of those were relaxed by a learned potential and then loosely by DFT, which in a few left the potential's cell as it was.", "A label such as O1 counts that element's sites, in the structure's order.", "The formation energy is relative to bcc K, hcp Er (taken without spin, though weak 5d moments would lower that metal by about 20 meV per atom in r²SCAN with 4f frozen), bcc Mo and O₂ molecules.", "Er is calculated as trivalent, with its 4f electrons held in the core, so their moment and levels are left out. Its PAW file is pslibrary's, regenerated with an added f projector that was set by agreement with VASP.", "Holding 4f in the core leaves false steps in formation energy from one lanthanide to the next. In our tests against measurement, and relative to La₂O₃, the sesquioxides in plain r²SCAN are bound too weakly by 0.4 eV for each Pr, 0.25 for Nd and 0.1 for Sm, and too strongly by up to 0.1 for Tb to Er and 0.2 for Tm. Gd's and Lu's, with 4f in the valence, are 0.15 and 0.2 too weak on that scale. The steps are smaller in alloys. The energy above the hull mostly cancels these steps. A frozen 4f shell overstates the lanthanides' contraction. In our r²SCAN tests against measured cells, insulators' volumes were typically 2% too large with Pr or Nd and 1 to 2% too small with Dy to Tm, against 0.5% too large with Y, La or Lu.", "The gap in r²SCAN is usually too narrow, but the 4f levels that are left out, above all Pr's and Tb's, can really lie inside a wide gap, and make the real one narrower still."], "values": {"formation_energy_eV_per_atom": -2.654, "energy_above_hull_meV_per_atom": 0, "band_gap_eV": 3.91, "gap_is_direct": true, "least_direct_gap_eV": 3.91, "density_g_per_cm3": 4.76, "volume_Å3_per_atom": 15.3, "magnetic_order_without_4f_moments": "none", "dimensions_of_bonding": 3, "is_polar": false, "nearest_neighbours_Å": {"Mo–O": 1.72, "Er–O": 2.26, "K–O": 2.71}, "neighbours": {"K": "6 O (2 at 2.71, 2 at 2.81 and 2 at 2.83 Å) [4 more O at 3.57 to 3.64 Å]", "Er": "8 O at 2.26 to 2.45 Å [ErO₈ square antiprism]", "Mo": "4 O at 1.72 to 1.84 Å [MoO₄ tetrahedron, angles 104 to 117°]", "O1": "1 Mo at 1.72 Å and 2 K at 2.71 and 2.81 Å", "O2": "1 Mo at 1.77 Å and 1 Er at 2.27 Å", "O3": "1 Mo at 1.79 Å, 1 Er at 2.26 Å and 1 K at 2.83 Å", "O4": "1 Mo at 1.84 Å and 2 Er at 2.37 and 2.45 Å"}, "shortest_distances_of_other_pairs_Å": {"Er–Mo": 3.62, "Mo–Mo": 3.71, "K–Mo": 3.83, "Er–Er": 3.93}, "lowest_mixture_of_other_formulas": [{"formula": "K2Mo2O7", "space_group": "P-1", "share_of_atoms": 0.458, "formation_energy_eV_per_atom": -2.25, "structure_is_from": "the Materials Project"}, {"formula": "Er2Mo3O12", "space_group": "C2/c", "share_of_atoms": 0.354, "formation_energy_eV_per_atom": -2.748, "structure_is_by_analogy": true}, {"formula": "Er2MoO6", "space_group": "C2/c", "share_of_atoms": 0.188, "formation_energy_eV_per_atom": -3.254, "structure_is_from": "the Materials Project"}], "energy_above_that_mixture_meV_per_atom": -39}, "measured": ["Measured at 100 K: a = 5.060 Å, b = 18.197 Å and c = 7.892 Å (Chong et al., Acta Crystallographica E, 2020; COD 2243689). The relaxed volume is 1.1% larger. In the measured cell, the relaxed fractional coordinates put every atom within 0.09 Å of its measured place.", "Measured: volume 15.14 Å³/atom (100 K, diffraction)."], "structure": {"cell": {"a": 5.038, "b": 18.55, "c": 7.86}, "sites": [["K", "4c", 0, 0.2252, 0.25], ["Er", "4c", 0, 0.9963, 0.25], ["Mo", "8d", 0.0209, 0.4002, 0.5094], ["O", "8d", 0.1055, 0.3139, 0.985], ["O", "8d", 0.2343, 0.4038, 0.3312], ["O", "8d", 0.2421, 0.4076, 0.6862], ["O", "8d", 0.2477, 0.034, 0.5031]], "relaxed_in": "r²SCAN", "before_relaxation": {"source": "a measured one from the Crystallography Open Database", "space_group": "Pbcn", "cell": {"a": 5.06, "b": 18.197, "c": 7.892}, "sites": [["K", "4c", 0, 0.2282, 0.25], ["Er", "4c", 0, 0.9946, 0.25], ["Mo", "8d", 0.0203, 0.3986, 0.5152], ["O", "8d", 0.1097, 0.3111, 0.9787], ["O", "8d", 0.2315, 0.3997, 0.3369], ["O", "8d", 0.2417, 0.4058, 0.6914], ["O", "8d", 0.2497, 0.0338, 0.5046]]}}, "notes_on_the_results": {"notes": ["Through its 8 O, Er shares edges with 2 Er, and corners with 8 Mo. Through its 4 O, Mo shares corners with 4 Er. That count leaves out K.", "Another structure of this formula, one from the Materials Project in space group C2/c, lies 8 meV per atom above the crystal.", "The relaxed crystal is itself among the listed phases, one from the Materials Project, and the Materials Project or the COD lists a sample in its space group.", "No moments survive from a start with parallel spins.", "The band gap is direct, at Γ."]}, "run_times": {"relaxation_and_ground_state": ["The learned potential PET-OMat, first guess at the structure, which DFT may not use (48 atoms): 14 s on 4 vCPUs (AMD EPYC).", "Our DFT code, r²SCAN single point, 2 runs (48 atoms): 19 s (18 k-points, spin-polarised) and 22 s (48 k-points) on 16 vCPUs (AMD EPYC).", "Our DFT code, r²SCAN relaxation (48 atoms, 18 k-points, 6 steps): 22 s on 16 vCPUs (AMD EPYC).", "Our DFT code, r²SCAN single point with band energies, 2 runs (48 atoms, 18 k-points): 12 s (bands at 4 k-points) and 28 s (bands at 36 k-points) on 16 vCPUs (AMD EPYC).", "Together these used 28 vCPU-minutes."]}}